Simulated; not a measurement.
{"formula": "Pu2Ti2O5Te2", "space_group": "I4/mmm", "property": "one free layer's structure and bands, and the energy to peel it off the crystal", "method": {"name": "r²SCAN+rVV10", "program": "dft", "known_error": "Layers with moments or a Hubbard U are all but untested against measurement, and in our tests of r²SCAN+rVV10 on others its exfoliation energies lay within the wide scatter of measurements for three crystals and 35% under the one measurement for a fourth, and of gapless layers only graphene has been compared, whose work function it put 0.3 eV too low."}, "notes": ["The layer's values leave out spin–orbit coupling.", "The free layer keeps the order of spins that it has within the crystal, and no other was tried.", "Without a Hubbard U, r²SCAN can turn an insulating oxide or halide with moments into a metal, so the real layer may have a gap.", "With f moments and little or no gap, the free layer can settle with other f orbitals filled than the crystal has, which isn't checked directly, and which probably made an exfoliation energy about 75% too large in one test.", "The shortest contact between the crystal's layers is Te–Te.", "The layer was relaxed with about 14 Å of vacuum between its images, keeping its symmetry, and wasn't tested for distortions or unstable vibrations. Its cell is converged to about 0.3% by its stress, with any steps made between relaxations in fixed cells.", "The space group and the ground state are the bulk crystal's, as are the sizes of the errors in the later notes, though their warnings about the method hold for the layer too.", "The remaining notes are on the crystal's structure and ground state.", "A partly filled 5f shell has several states in r²SCAN, and a calculation can end in one that is up to 0.1 eV per atom above the lowest, with another gap and another ranking of the magnetic orders.", "r²SCAN puts the filled 5f levels of plutonium too high and the empty ones too low, which can close a gap, and then makes its magnetic order unreliable.", "Without a U, r²SCAN+rVV10 can turn an insulating oxide or halide with moments into a metal.", "r²SCAN+rVV10 can give a metal moments that are too large, or that the real one lacks, and can choose the wrong order."], "caution": "The crystal's structure or ground state is in some doubt; see the notes after the results.", "structure": {"free_layer": {"layer_group_in_its_standard_setting": "p4/mmm", "cell": {"a": 3.901, "b": 3.901, "gamma": 90.0}, "columns": ["element", "x", "y", "height_Å", "moment_within_its_sphere_μB"], "atoms": [["Pu", 0.0, 0.0, -3.614, 4.3], ["Pu", 0.0, 0.0, 3.614, 4.3], ["Ti", 0.5, 0.5, -1.796, 0.17], ["Ti", 0.5, 0.5, 1.796, 0.17], ["O", 0.0, 0.5, -2.2, -0.02], ["O", 0.5, 0.0, -2.2, -0.02], ["O", 0.5, 0.5, 0.0, -0.01], ["O", 0.0, 0.5, 2.2, -0.02], ["O", 0.5, 0.0, 2.2, -0.02], ["Te", 0.5, 0.5, -5.127, -0.13], ["Te", 0.5, 0.5, 5.127, -0.13]], "relaxed_in": "r²SCAN+rVV10"}, "bulk_crystal": {"cell": {"a": 3.917, "c": 25.553}, "sites": [["Pu", "4e", 0, 0, 0.3591], ["Ti", "4e", 0, 0, 0.0703], ["O", "2a", 0, 0, 0], ["O", "8g", 0, 0.5, 0.0857], ["Te", "4e", 0, 0, 0.1983]], "relaxed_in": "r²SCAN+rVV10", "starting_structure": "a calculated one from the Alexandria database"}}, "values": {"exfoliation_energy_meV_per_Å2": 26.7, "exfoliation_energy_meV_per_atom": 37, "layer_band_gap_eV": 0.0, "layer_work_function_eV": 5.15, "layer_magnetic_order": "ferromagnetic", "layer_net_moment_μB_per_formula_unit": 9.99, "layer_thickness_between_outermost_nuclei_Å": 10.25, "layer_strain_when_freed_percent": -0.4, "layer_spacing_in_the_crystal_Å": 12.78, "shortest_contact_between_layers_Å": 3.83}, "ground_state": {"method": "r²SCAN+rVV10", "program": "dft", "energy_above_hull_meV_per_atom": 34, "magnetic_order": "ferromagnetic", "kind_of_order_is_decided_in_this_method": false}, "notes_on_the_results": {"notes": ["The layer's bands touch or nearly do, so in this method any gap is under 0.05 eV.", "The remaining notes are on the crystal's structure and ground state.", "The ground state's moments on plutonium are the spins alone, without the orbital moments that spin–orbit coupling brings. The real moments on plutonium, and their order, may be quite different, or they may vanish.", "The magnetic order is undecided, since the lowest states are too close to rank with confidence.", "Spin–orbit coupling takes the ground state's density of states at the Fermi level from 0.09 to 0.36 per eV per atom."]}, "run_times": {"this_property": ["r²SCAN+rVV10 single point, 4 runs (11 atoms, spin-polarised): from 32 s (196 k-points, cell with vacuum) to 4.1 min (1,176 k-points) on 16 vCPUs (Intel Xeon), summing to 7.3 min.", "r²SCAN+rVV10 relaxation in a fixed cell, 3 runs (11 atoms, 196 k-points, spin-polarised, cell with vacuum): from 94 s (3 steps) to 2.8 min (4 steps) on 16 vCPUs (Intel Xeon), summing to 6.0 min.", "r²SCAN+rVV10 single point with band energies, 4 runs (11 atoms, 196 k-points, spin-polarised, cell with vacuum): from 28 s (bands at 18 k-points) to 94 s (bands at 78 k-points) on 16 vCPUs (Intel Xeon), summing to 4.1 min.", "Together these used 4.6 vCPU-hours."]}}